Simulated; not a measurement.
{"formula": "Sr2MgAl", "space_group": "P4/mmm", "property": "optical response and colour of a metal", "method": {"name": "r²SCAN", "program": "dft", "known_error": "In our tests on 21 metals, its reflectance near 633 nm missed the measured one by 4 percentage points in the median, but by 19 to 28 in copper, TiN and AuAl₂, and in an earlier test by 38 in VN."}, "notes": ["The spectrum is that of independent particles, without local fields or spin–orbit coupling. The free electrons' damping isn't calculated, but taken as 0.1 eV. The transitions between bands are smeared by 0.1 eV, and their lifetimes, which would smooth peaks and dips, are left out.", "A reflectance is a flat surface's at normal incidence, and the colour is that of its mirror reflection in daylight. They and ε are means over polarisations. The film is free-standing and has that mean ε, and the sunlight is AM1.5G. The sphere is far smaller than the wavelength, and a value for a range is a mean over photon energy.", "The lowest plasmon is taken as the first energy at which ε₁ rises through zero with an ε₂ under 2, or under 5 if that zero is sharp. The strongest peak of energy loss can lie far higher. Over 8 eV ε₁ often grazes zero, so the plasmon can be many eV wide, and another zero could have counted. Its energy hasn't been tested against measurement."], "structure": {"cell": {"a": 4.023, "c": 8.325}, "sites": [["Sr", "2g", 0, 0, 0.2691], ["Mg", "1c", 0.5, 0.5, 0], ["Al", "1d", 0.5, 0.5, 0.5]], "relaxed_in": "r²SCAN", "starting_structure": "a calculated one from the Alexandria database"}, "values": {"unscreened_plasma_energy_of_free_electrons_eV": 4.13, "least_unscreened_plasma_energy_over_polarisations_eV": 3.57, "polarisation_of_plasmon_and_onset": "across c", "lowest_plasmon_eV": 9.84, "interband_onset_eV": null, "reflectance_percent": {"450 nm": 58, "550 nm": 61, "633 nm": 61, "650 nm": 60}, "permittivity_at_633_nm": {"ε1": -7.4, "ε2": 13}, "interband_ε2": {"0.5 eV": 76, "0.75 eV": 49, "1 eV": 21, "1.25 eV": 13, "1.5 eV": 13, "2 eV": 12, "3 eV": 4.9, "5 eV": 2.7}, "plasmonic_quality_−ε1/ε2_at_633_nm": 0.56, "colour_CIELAB": {"L*": 82, "a*": -1, "b*": 2, "C*": 3}, "sunlight_absorbed_by_an_opaque_piece_percent": 35, "daylight_through_a_10_nm_film_percent": 37, "width_of_hyperbolic_range_eV": 0.0, "absorption_of_a_small_sphere_in_water_um2_per_um3": {"400 to 700 nm": 33, "700 to 1350 nm": 7.5}, "mean_interband_ε2_from_800_to_2500_nm": 31}, "ground_state": {"method": "r²SCAN", "program": "dft", "energy_above_hull_meV_per_atom": 87, "magnetic_order": "none"}, "notes_on_the_results": {"notes": ["The free electrons' plasma energy is 4.13 eV (4.4 across c and 3.6 along c). The plasmon is given for light polarised across c, where the crystal conducts best. With the transitions between bands, the lowest plasmon lies at 9.84 eV, where that polarisation's ε₁ rises through zero and ε₂, with the free electrons' part, is 0.26.", "Up to 8 eV, the mean ε₂ of the transitions between bands has a local peak of 77 at 0.5 eV. For light polarised across c, the ε₂ of the transitions between bands is already over 1 at 0.3 eV, the lowest energy that is looked at, so no onset is given. A clear window, in which it stays under 1 just above the plasmon, is looked for only where the plasmon lies under 5 eV.", "At 633 nm, depending on the polarisation, it reflects 59% across c and 63% along c, a contrast of 4 points.", "The absorption of a small sphere of it in water has no strong, clear peak between 0.5 and 5 eV, but rises to 176 μm² per μm³ by 5 eV. The sphere's plasmon needs ε₁ near −3.5 and a small ε₂.", "The remaining notes are on the crystal's structure and ground state.", "Another structure of this formula, one built by analogy with a form of Sr₂MgTl, in space group Fm-3m, lies 5 meV per atom below the crystal."]}, "run_times": {"this_property": ["r²SCAN single point with independent-particle optics (4 atoms, 432 k-points, 66 bands, k·p interpolation between the k-points): 1.9 min on 4 vCPUs (Intel Xeon)."]}}